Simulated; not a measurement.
{"formula": "RuAgAs", "space_group": "P4/nmm", "property": "Mössbauer parameters", "of": {"nucleus": "99Ru"}, "method": {"name": "r²SCAN", "program": "dft", "known_error": "In our tests its isomer shifts missed 11 measured ones by 0.06 mm/s on average, of a range of 1.9."}, "notes": ["The parameters are for atoms at rest. Velocities are for the γ ray of 89.4 keV. The coupling is eQVzz, for the excited level's tabulated quadrupole moment Q of +231 mb (Stone, IAEA, INDC(NDS)-0833, 2021).", "The isomer shift is against Ru metal, from the density at the nucleus by a straight line that is fitted to the measured shifts of 11 sites. Four of those are complex ions, which we calculated in salts of our own choice. We haven't compared this nucleus's calculated couplings with measured ones."], "values": {"sites": {"Ru": {"isomer_shift_mm_per_s": -0.58, "quadrupole_coupling_mm_per_s": 0.14, "Vzz_1e21_V_per_m2": 1.84, "asymmetry": 0, "Vzz_axis": "along c"}}}, "structure": {"origin_choice": 2, "cell": {"a": 4.095, "c": 6.064}, "sites": [["Ru", "2a", 0.75, 0.25, 0], ["Ag", "2c", 0.25, 0.25, 0.3543], ["As", "2c", 0.25, 0.25, 0.7799]], "relaxed_in": "r²SCAN", "starting_structure": "a calculated one from the Alexandria database"}, "ground_state": {"method": "r²SCAN", "program": "dft", "energy_above_hull_meV_per_atom": 83, "magnetic_order": "none"}, "notes_on_the_results": {"notes": ["By Löwdin's projections, Ru's d orbitals hold 7.57 electrons, and dxy + dx²−y² − (dxz + dyz)/2 − dz² is −0.24, with z along the axis of Vzz. These counts move charge from anions to cations, so they compare only between sites with like neighbours, and to about 0.03 electron. A positive imbalance makes Vzz more positive, but uneven p orbitals, which aren't counted, often outweigh it."]}, "run_times": {"this_property": ["r²SCAN single point with electric field gradients (6 atoms, 3,872 k-points): 10 s on 16 vCPUs (AMD EPYC).", "r²SCAN single point with electric field gradients (6 atoms, 1,792 k-points): 22 s on 4 vCPUs (Intel Xeon).", "r²SCAN single point (6 atoms, 864 k-points): 13 s on 4 vCPUs (AMD EPYC).", "Together these used 5.0 vCPU-minutes."]}}